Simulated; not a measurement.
{"formula": "Cd(CH4N2S)2(SCN)2·2H2O", "space_group": "P-1", "property": "point defect", "of": {"defect": "P on S's site", "site": ["S", "2i", 0.2424, 0.6621, 0.0414]}, "method": {"name": "r²SCAN+rVV10 supercell at one k-point, searched from several starting structures in PBEsol, corrected for its size, and set against HSE06's band edges", "program": "VASP 6.6.1, with our DFT code for the band edges and the permittivity, and pydefect 0.10.1 for the correction", "known_error": "Twenty-four acceptors' levels were 0.26 eV from measured ones on average, and mostly too deep; formation energies were 0.5 eV off for Schottky and Frenkel pairs, nearly all in halides, and a like calculation of neutral oxygen vacancies was 0.8 eV off."}, "notes": ["Charges from +3 to −1 were calculated, in a supercell of 116 atoms whose images lie 10.3 Å apart. There, at one mean-value k-point, away from Γ, VASP relaxed 16 defect structures with PBEsol, and then, with r²SCAN+rVV10, the best at each charge that the defect held. A relaxation stops, often at its first step in the second functional, once it is predicted to gain under 4 meV more in the first or 8 meV in the second, and that gain is counted. One that runs out of steps may have up to 50 meV left. The size correction (after Kumagai and Oba) uses a static permittivity of 4.7 to 6.5 by axis. Of two sites it is on the one that is lowest at a charge of −1, by 0.53 eV in PBEsol. Its other charges were started only there, and on another site its levels may differ.", "Only the nearest neighbours are listed, so longer bonds may be left out.", "The remaining notes are on the crystal's structure and ground state.", "The gap in r²SCAN+rVV10 is typically 20 to 30% too narrow, by our tests."], "caution": "Some of these results are doubtful; see the notes after them.", "values": {"stable_charges": null, "transition_levels": null, "formation_energy_with_fermi_level_at_valence_band_top_eV": null, "formation_energy_with_fermi_level_in_mid_gap_eV": null}, "structure": {"cell": {"a": 5.76, "b": 7.15, "c": 8.66, "alpha": 75.14, "beta": 77.95, "gamma": 89.74}, "sites": [["Cd", "1a", 0, 0, 0], ["C", "2i", 0.0767, 0.2039, 0.5646], ["C", "2i", 0.4949, 0.2272, 0.0258], ["O", "2i", 0.3088, 0.5721, 0.6831], ["N", "2i", 0.1527, 0.8458, 0.4002], ["N", "2i", 0.1701, 0.3281, 0.4224], ["N", "2i", 0.3062, 0.1471, 0.0765], ["H", "2i", 0.0651, 0.3797, 0.3423], ["H", "2i", 0.2255, 0.9452, 0.2947], ["H", "2i", 0.2567, 0.7861, 0.4793], ["H", "2i", 0.2858, 0.593, 0.7922], ["H", "2i", 0.3061, 0.4312, 0.6999], ["H", "2i", 0.3475, 0.3639, 0.39], ["S", "2i", 0.2424, 0.6621, 0.0414], ["S", "2i", 0.2591, 0.1133, 0.6981]], "relaxed_in": "r²SCAN+rVV10", "starting_structure": "a measured one from the Crystallography Open Database"}, "ground_state": {"method": "r²SCAN+rVV10", "program": "our DFT code", "energy_above_hull_meV_per_atom": 88, "magnetic_order": "none"}, "notes_on_the_results": {"notes": ["The band edges are HSE06's, by our DFT code, 4.7 eV apart. Aligned by the mean electrostatic potential, HSE06's valence-band top lies 0.42 eV below r²SCAN+rVV10's, and its conduction-band bottom 0.37 eV above r²SCAN+rVV10's, whose gap is 3.94 eV with the supercell's settings. Unless it is said below, a deep level stays put while those edges move, so its depth changes by that edge's shift.", "The defect's levels aren't settled, since at a charge of +3, +2 and 0 a run didn't finish or didn't settle.", "The study goes on without counting those runs of the defect, so none of the numbers below is settled. That leaves no calculated state at a charge of +3, though one there may be stable. It may lie far lower, so any formation energy below may be far too high, and any charge beyond those that were calculated is a guess. As the Fermi level rises through the gap, the defect's charge goes from +1 to 0, then −1. (+1/0) lies 1.09 eV above the valence-band top and 3.65 eV below the conduction-band bottom. (0/−1) lies 1.99 eV above the valence-band top and 2.75 eV below the conduction-band bottom. A missing state could only deepen the acceptor level.", "At a charge of −1, it has 1 C at 1.68 Å, 1 H at 2.18 Å and 1 Cd at 2.55 Å, where S had 1 C at 1.63 Å and 1 H at 2.30 Å. At a charge of 0, with one unpaired electron and 75% of the atoms' spin on one P and one N, it has 1 C at 1.69 Å, where S had 1 C at 1.63 Å, and lies 0.3 Å off the site. At a charge of +1, it has 1 C at 1.74 Å, where S had 1 C at 1.63 Å, and lies 0.5 Å off the site, and one S atom has moved 1.6 Å towards the defect's site.", "Formation energy, not settled: 4.83 eV with the Fermi level in mid-gap (4.13 eV at the valence-band top and 2.47 eV at the conduction-band bottom), with chemical potentials, counted from the elements at 0 K, of −3.21 eV for P and 0.00 eV for S, in equilibrium with elemental C, elemental S, solid C₃H₆N₆, solid (NH₄)₂S₅ from the Materials Project, solid NH₄CH₂O₂N from the Materials Project and solid (NH₄)₇(HPO₄)₂(PO₄) from the Materials Project. By these energies the crystal can't form from H₂, N₂ and O₂ at 1000 K and 1 bar (−0.71 eV for H, −1.03 eV for N and −1.10 eV for O), so, of the growths that its competing phases allow, the one that needs the least of those gases is taken, whether or not it is the best. These energies put the crystal 86 meV per atom above its competing phases of other formulas, so it is taken as level with them, which narrows the chemical potentials' range or fixes them.", "At a charge of 0 the defect can capture an electron from the conduction-band bottom, which frees 2.75 eV. Its luminescence isn't settled, since its levels aren't, so these numbers are only for information. The atoms then move, by 5.1 amu^½ Å in mass-weighted distance, and give 0.74 eV to phonons, so the emission peaks at 2.00 eV. Of that relaxation, 0.25 eV is the correction for the cell's size, mostly for the ions' polarisation beyond it. The motion and its forces are only those within the cell. By the forces that set off that motion, the phonons' mean energy is 94 meV, and so the Huang–Rhys factor is 7.9. That makes the band 0.62 eV wide at half its height in the cold, and 0.64 eV at 300 K. The two states' parabolas cross 1.3 eV up, which is the classical barrier to capture without light. Any error in HSE06's gap passes into these energies.", "At a charge of +3, +2, +1 and 0 at least one starting structure didn't settle, or rearranged the whole cell, and is left out.", "The remaining notes are on the crystal's structure and ground state.", "Its volume ends 5% smaller than in the measured structure from which it began. The calculation leaves out thermal and zero-point expansion."]}, "run_times": {"this_property": ["Our DFT code, r²SCAN single point, 2 runs (29 atoms): 7 s (36 k-points) and 13 s (128 k-points) on 16 vCPUs (AMD EPYC).", "Our DFT code, r²SCAN single point with band energies, 4 runs (29 atoms, 36 k-points): from 8 s (bands at 45 k-points) to 11 s (bands at 71 k-points) on 16 vCPUs (AMD EPYC), summing to 38 s.", "Our DFT code, HSE06 single point with band energies (29 atoms, 18 k-points, bands at 5 k-points): 1.9 min on 16 vCPUs (AMD EPYC).", "Our DFT code, r²SCAN single point with band energies (29 atoms, 60 k-points, bands at 4 k-points): 8 s on 16 vCPUs (AMD EPYC).", "Our DFT code, r²SCAN DFPT Γ-point phonons, permittivity and Born charges with their ground state (29 atoms, 36 k-points, further k-points of its own for the field's response): 68 s on 16 vCPUs (AMD EPYC).", "pydefect, finite-size charge corrections, 21 runs: 2 to 3 s each on 4 vCPUs, summing to 51 s.", "Its runs, timed or not, include those on the perfect crystal, and any on an element, but not those behind its hull of competing phases."]}}